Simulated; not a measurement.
{"step": "Ir(cod)* + O* → Ir(cyclo[CCH2CH2CHCHCH2CH2CH])* + OH*", "abbreviations": {"cod": "1,5-cyclooctadiene, C8H12"}, "face": "Ir(111)", "about": "Part of a network of reactions for the thermal atomic layer deposition of Ir on itself. The slab was cut from the crystal at rev-vdW-DF2's lattice (a = 3.859 Å), and is 11.1 Å thick, with its lowest 67% of atoms held. In rev-vdW-DF2's tests of this slab with Cl, CO and an adatom, a finer k-mesh than the energies' moved an energy of adsorption by up to 0.02 eV (1.0%), a wider cell (where the site was the same) by 0.05 eV (2.3%), and more held layers by 0.06 eV (2.9%), where the percentages are of those energies' mean size.", "method": "Plane-wave PAW DFT in our DFT code. rev-vdW-DF2 made the structures and vibrations, from starts that learned potentials proposed, and r²SCAN+rVV10, optB88-vdW and RPBE are single points on those structures. optB88-vdW is close kin to rev-vdW-DF2, so their agreement shows little, and RPBE has no dispersion, so it binds large fragments too weakly. A star marks what is adsorbed. Each fragment is alone in its cell on a clean face, where a film that grows is crowded and rough. Energies are electronic, with no zero-point energy unless they say so. The slab is Ir150, with its lowest 100 atoms held, in a cell of 1.61 nm² by 30 Å, with a dipole correction. Its k-mesh is 2×2 shifted for structures and 3×3 shifted for energies, which are extrapolated from a Gaussian smearing of 0.2 eV. Each energy had a search for lower electronic states. rev-vdW-DF2's also tested for a magnet, and the other methods have spin only where it found one. Wavenumbers are with the slab held still, so by the reduced mass the stretch of a bond to one of its atoms is too low, by up to about half where that atom is much the lighter. Reactants and products are each at their lowest found, and apart, from runs that aren't among those timed here. Atoms count as bonded within 1.22 times the sum of their covalent radii plus 0.1 Å, and hollows of different stacking aren't told apart.", "search": "The learned potential PET-MAD began 18 scans and 40 guesses with the bonds half made, and refined the lowest, which it also tried at 24 other places. Another learned potential climbed from 32 copies of the lowest tops. DFT tried 2 of the lowest paths, and a lower one may exist. Moves between sites and conformers are taken to be faster than the step. One calculator jumped between all these structures, which is the likely cause of any warning on its trajectory's energy.", "known_errors": ["Against 15 barriers of small molecules on Ru, Rh, Ir and NiAl, derived from measurements (three are those of functionals that match molecular beams, one of them RPBE), the mean absolute error was 0.41 eV (46% of the mean size) in rev-vdW-DF2, 0.50 (55%) in r²SCAN+rVV10, 0.35 (39%) in optB88-vdW and 0.16 (18%) in RPBE. On average rev-vdW-DF2 put the 7 from the gas 0.56 eV (77%) too low, the 5 splittings on the surface 0.29 eV (31%) too low and the 3 recombinations 0.28 eV (22%) too high. In rev-vdW-DF2, 29 differences between them of over 0.2 eV (0.87 on average) were 58% off, and 86% had the right sign. So rev-vdW-DF2 missed our pass mark (0.2 eV and 25%, with differences under 50% off and 85% right in sign). RPBE met it. Trends between faces are barely tested. No measured case had a halogen, a precursor or a large ligand, or was on Mo or a silicide.", "In all 26 whole reactions that were checked against tabulated enthalpies (of metal halides, carbonyls and RuO₄), all four methods put the way from the gaseous precursor to the film too far uphill, by a mean 1.6 to 1.9 eV a molecule (47% to 57% of the mean size). Their spread doesn't show this error, and how it's shared among the steps is unknown.", "A random 162 steps were searched again on PET-MAD alone, about three times as hard and from another seed. In rev-vdW-DF2 its top was over 0.1 eV lower (about 14% of a typical barrier) in 24, and that much higher in 11. Only 10 of the lower ones were converged saddles that lead to the products, and those were at most 0.5 eV lower.", "As a test of the program alone, VASP made r²SCAN+rVV10 single points on the same structures for 1099 steps of smaller fragments without spin. Its barriers differed from our DFT code's by a mean 0.004 eV (0.6% of their mean size), and by at most 0.03."], "outcome": "The top is a saddle that was converged on DFT's forces, with a negative curvature along its mode. DFT relaxations from its two sides gave the structures before and after it. Those could stop at 0.05 eV/Å, so either may be a shelf and no true minimum.", "top_above_the_reactants_eV": {"rev-vdW-DF2": 1.38, "r²SCAN+rVV10": 1.47, "optB88-vdW": 1.44, "RPBE": 1.44, "range": "0.09 eV, 6% of their mean size (0.09 eV without RPBE)"}, "reaction_energy_eV": {"rev-vdW-DF2": 0.09, "r²SCAN+rVV10": -0.03, "optB88-vdW": 0.2, "RPBE": 0.51, "range": "0.54 eV, 260% of their mean size (0.23 eV without RPBE)", "signs": "too near zero to tell"}, "rates": {"about": "By transition-state theory, at kT/h over the highest in free energy of the top and the two sides, with no tunnelling, diffusion or count of equivalent paths. Where two fragments meet, a constant is per site, and is to be multiplied by both coverages. The adsorbate's atoms vibrate harmonically on a rigid slab, with imaginary modes and those under 50 cm⁻¹ raised to that, which understates the entropy of what is loosely bound.", "°C": [200, 300, 400], "forward": {"rev-vdW-DF2_zero_point_change_to_the_top_eV": -0.16, "rev-vdW-DF2_prefactor_over_the_top_at_300_°C_per_s": "7.1e+12", "log10_rate_constant_per_s": {"rev-vdW-DF2": [-0.2, 2.1, 3.7], "r²SCAN+rVV10": [-1.2, 1.3, 3.1], "optB88-vdW": [-0.9, 1.6, 3.3], "RPBE": [-0.9, 1.5, 3.3], "range": [1.0, 0.8, 0.6], "range_without_RPBE": [1.0, 0.8, 0.6]}}, "backward": {"rev-vdW-DF2_zero_point_change_to_the_top_eV": -0.12, "rev-vdW-DF2_prefactor_over_the_top_at_300_°C_per_s": "5.7e+13", "log10_rate_constant_per_s": {"rev-vdW-DF2": [1.2, 3.4, 5.0], "r²SCAN+rVV10": [-1.0, 1.6, 3.4], "optB88-vdW": [1.8, 3.9, 5.4], "RPBE": [5.0, 6.6, 7.7], "range": [6.0, 5.0, 4.3], "range_without_RPBE": [2.8, 2.3, 2.0]}}}, "in_rev-vdW-DF2": {"apart": {"Ir(cod)*": "Ir to 3 Ir", "O*": "O to 3 Ir", "Ir(cyclo[CCH2CH2CHCHCH2CH2CH])*": "Ir to 3 Ir; C to 1 Ir (×2)", "OH*": "O to 2 Ir"}, "along_the_path": {"before": {"eV_against_the_top_on_the_structures_mesh": -1.44, "parting_C2–H3_Å": 1.09, "forming_H3–O22_Å": 2.45, "bonded": "Ir to 3 Ir; O to 3 Ir"}, "top": {"eV_against_the_top_on_the_structures_mesh": 0.0, "parting_C2–H3_Å": 1.53, "forming_H3–O22_Å": 1.09, "bonded": "Ir to 3 Ir; O to 2 Ir"}, "after": {"eV_against_the_top_on_the_structures_mesh": -0.16, "parting_C2–H3_Å": 2.64, "forming_H3–O22_Å": 0.98, "bonded": "Ir to 3 Ir; O to 2 Ir"}}, "at_the_top": {"bonds_to_the_slab_Å": {"Ir1–Ir(s)": [2.57, 2.6, 2.69], "O22–Ir(s)": [2.08, 2.15]}, "own_bonds_Å": {"Ir1–C2": 1.98, "Ir1–C4": 2.17, "C2–C4": 1.42, "C4–C6": 1.52, "C6–C9": 1.54, "Ir1–C12": 2.18, "C9–C12": 1.53, "Ir1–C14": 2.23, "C12–C14": 1.42, "C14–C16": 1.51, "C2–C19": 1.5, "C16–C19": 1.55}, "bader_charge_e": -0.13, "bader_charges_e": {"Ir1": 0.34, "C2": -0.25, "C4": -0.07, "C6": 0.05, "C9": 0.05, "C12": -0.1, "C14": -0.07, "C16": 0.05, "C19": 0.05, "O22": -0.88}, "work_function_eV": {"clean": 5.75, "with_it": 4.65}, "d_band_centre_of_the_bonded_atoms_when_clean_eV": -2.13, "largest_move_of_a_slab_atom_Å": 0.09, "wavenumbers_cm-1": "477i 45 50 68 80 95 118 170 177 230 240 270 275 305 368 429 432 466 484 522 629 687 759 776 777 819 832 853 870 921 947 950 966 983 1006 1056 1061 1130 1150 1165 1177 1200 1243 1262 1285 1294 1314 1344 1365 1405 1417 1423 1440 1453 1515 2911 2913 2927 2946 2954 2962 2966 2995 3004 3015 3027", "structure_Å": "Ir1 0.00 0.00 2.09; C2 0.85 1.37 3.25; H3 1.62 2.28 2.29; C4 1.56 0.19 3.59; H5 2.54 0.00 3.15; C6 1.21 -0.60 4.84; H7 1.51 -1.65 4.66; H8 1.80 -0.25 5.71; C9 -0.30 -0.53 5.14; H10 -0.52 0.36 5.75; H11 -0.59 -1.40 5.74; C12 -1.15 -0.51 3.87; H13 -1.64 -1.46 3.61; C14 -1.74 0.66 3.32; H15 -2.65 0.53 2.73; C16 -1.48 2.07 3.80; H17 -1.85 2.76 3.02; H18 -2.07 2.28 4.71; C19 0.02 2.33 4.05; H20 0.26 3.38 3.77; H21 0.30 2.24 5.12; O22 2.27 2.89 1.66; Ir(s) -1.45 -0.73 0.06; Ir(s) -0.09 1.68 -0.01; Ir(s) 1.39 -0.71 0.04; Ir(s) 2.72 1.67 0.04; Ir(s) 1.32 4.01 0.08"}}, "notes": ["Whatever has over nine atoms other than H is in a wider cell than the rest. Each energy is taken against its own cell's clean slab."], "run_times": ["a search for a fragment's poses with the learned potential PET-MAD (171 atoms): 1,359 s on 16 vCPUs (AMD EPYC).", "a search for a step's saddles with the learned potential PET-MAD (172 atoms): 3,023 s on 16 vCPUs (AMD EPYC).", "rev-vdW-DF2 search for a saddle and its ends in our DFT code, with the learned potential PET-MAD choosing the steps (172 atoms): 3,000 s on 16 vCPUs (AMD EPYC).", "rev-vdW-DF2 relaxation of a slab in our DFT code (150 atoms): 177 s on 16 vCPUs (AMD EPYC).", "a run of our DFT code that needed more memory, 2 runs (150 to 172 atoms): 260 to 441 s each on 16 vCPUs (AMD EPYC).", "rev-vdW-DF2 single point on a slab in our DFT code, with a search for lower electronic states, 2 runs (150 to 172 atoms): 962 to 1,230 s each on 32 vCPUs (AMD EPYC).", "r²SCAN+rVV10 single point on a slab in our DFT code, with a search for lower electronic states, 2 runs (150 to 172 atoms): 475 to 882 s each on 16 vCPUs (AMD EPYC).", "optB88-vdW single point on a slab in our DFT code, with a search for lower electronic states, 2 runs (150 to 172 atoms): 189 to 347 s each on 16 vCPUs (AMD EPYC).", "RPBE single point on a slab in our DFT code, with a search for lower electronic states, 2 runs (150 to 172 atoms): 123 to 242 s each on 16 vCPUs (AMD EPYC).", "rev-vdW-DF2 single point on a slab in our DFT code, with a search for lower electronic states (150 atoms): 111 s on 16 vCPUs (AMD EPYC).", "searches for saddles and their ends with a learned potential, and not DFT (172 atoms): 19 s on one shared H100.", "rev-vdW-DF2 force constants of an adsorbate by finite differences in our DFT code, 4 runs (172 atoms): 2,229 to 3,226 s each on 16 vCPUs (AMD EPYC)."]}